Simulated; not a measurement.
{"formula": "FeIr2", "space_group": "Cmcm", "property": "electric field gradients and quadrupole couplings", "method": {"name": "r²SCAN", "program": "dft", "known_error": "These runs use the DFT code's usual PAW data, as the ground state did."}, "notes": ["The gradients are for atoms at rest. Vzz is the tensor's principal value of largest size. A coupling is the size of eQVzz/h, for the isotope's tabulated quadrupole moment Q (Stone, IAEA, INDC(NDS)-0833, 2021). A site's number counts its element's sites in the structure's order.", "Spin–orbit coupling is left out, which can move the gradients at and beside Ir. In our tests it moved some heavy elements' by next to nothing, and Bi's in Bi₂Se₃ by over half.", "The gradients are those of the magnetic state, whose order, uneven filling of the orbitals or slight distortion can give a site a gradient or an asymmetry that the structure's symmetry forbids. Where it makes a site's atoms differ, the largest is given. An NQR line leaves out the hyperfine field of that order, which would split it.", "The remaining notes are on the crystal's structure and ground state.", "r²SCAN puts the magnetic metals Cr, Fe and Co too low in energy beside many of their compounds, so one that has been made can seem unstable, most of all where that element is among its competing phases.", "r²SCAN can give a metal moments that are too large, or that the real one lacks, and can choose the wrong order."], "caution": "Some of these results are doubtful; see the notes after them.", "structure": {"cell": {"a": 3.709, "b": 11.455, "c": 3.842}, "sites": [["Fe", "4c", 0, 0.0854, 0.25], ["Ir", "4c", 0, 0.4184, 0.25], ["Ir", "4c", 0, 0.7492, 0.25]], "relaxed_in": "r²SCAN", "starting_structure": "a calculated one from the Alexandria database"}, "values": {"sites": {"Fe": {"Vzz_1e21_V_per_m2": 0.83, "asymmetry": 0.3}, "Ir1": {"Vzz_1e21_V_per_m2": 7.42, "asymmetry": 0.7, "Vzz_axis": "along a", "isotope": "191Ir", "quadrupole_coupling_size_MHz": 146, "highest_NQR_line_MHz": 79.0}, "Ir2": {"Vzz_1e21_V_per_m2": 5.13, "asymmetry": 0.41, "Vzz_axis": "along b", "isotope": "191Ir", "quadrupole_coupling_size_MHz": 101, "highest_NQR_line_MHz": 52.0}}}, "ground_state": {"method": "r²SCAN", "program": "dft", "energy_above_hull_meV_per_atom": 52, "magnetic_order": "antiferromagnetic"}, "notes_on_the_results": {"notes": ["By Löwdin's projections in the DFT code, Ir1's d orbitals hold 7.99 electrons, and dxy + dx²−y² − (dxz + dyz)/2 − dz² is −0.09, with z along the axis of Vzz; Ir2's d orbitals hold 7.96 electrons, and dxy + dx²−y² − (dxz + dyz)/2 − dz² is −0.05, with z along the axis of Vzz. These counts move charge from anions to cations, so they compare only between sites with like neighbours, and to about 0.03 electron. A positive imbalance makes Vzz more positive, but uneven p orbitals, which aren't counted, often outweigh it.", "The gradient at Ir1 and Ir2 is less sure than the known error says.", "At Fe, a coarser mesh of k-points may change the gradient by up to a quarter, or by 0.04 × 10²¹ V/m² where it is small.", "The remaining notes are on the crystal's structure and ground state.", "In its magnetic order, a distortion shifts atoms by up to 0.01 Å, which is averaged out in the structure that is given."]}, "run_times": {"this_property": ["r²SCAN single point with electric field gradients (12 atoms, 1,152 k-points, spin-polarised): 64 s on 16 vCPUs (Intel Xeon).", "r²SCAN single point with electric field gradients on a coarser k-mesh as a check (12 atoms, 600 k-points, spin-polarised): 76 s on 16 vCPUs (Intel Xeon).", "r²SCAN single point (12 atoms, 600 k-points, spin-polarised): 51 s on 16 vCPUs (AMD EPYC).", "Together these used 51 vCPU-minutes."]}}